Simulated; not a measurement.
{"step": "Ni(iPr-dad)2* → Ni(iPr-dad)* + iPr-dad*", "abbreviations": {"iPr-dad": "1,4-diisopropyl-1,4-diazabutadiene, C8H16N2"}, "face": "NiAl(100)", "about": "Part of a network of reactions for the thermal atomic layer deposition of NiAl on itself. The slab was cut from the crystal at rev-vdW-DF2's lattice (a = 2.881 Å), and is 8.6 Å thick, with its lowest 57% of atoms held and Al outermost. In rev-vdW-DF2 its surface energy is 26% above that of the lowest face that was tried, (110), at chemical potentials midway between those of the film's equilibria with its two neighbouring solids. In rev-vdW-DF2's tests of this slab with Cl, CO and an adatom, a finer k-mesh than the energies' moved an energy of adsorption by up to 0.02 eV (1.4%), a wider cell (where the site was the same) by 0.007 eV (0.4%), and more held layers by 0.03 eV (1.9%), where the percentages are of those energies' mean size.", "method": "Plane-wave PAW DFT in our DFT code. rev-vdW-DF2 made the structures and vibrations, from starts that learned potentials proposed, and r²SCAN+rVV10, optB88-vdW and RPBE are single points on those structures. optB88-vdW is close kin to rev-vdW-DF2, so their agreement shows little, and RPBE has no dispersion, so it binds large fragments too weakly. A star marks what is adsorbed. Each fragment is alone in its cell on a clean face, where a film that grows is crowded and rough. Energies are electronic, with no zero-point energy unless they say so. The slab is Al72Ni54, with its lowest 72 atoms held, in a cell of 1.49 nm² by 30 Å, with a dipole correction. Its k-mesh is 2×2 shifted for structures and 3×3 shifted for energies, which are extrapolated from a Gaussian smearing of 0.2 eV. Each energy had a search for lower electronic states. rev-vdW-DF2's also tested for a magnet, and the other methods have spin only where it found one. Wavenumbers are with the slab held still, so by the reduced mass the stretch of a bond to one of its atoms is too low, by up to about half where that atom is much the lighter. Reactants and products are each at their lowest found, and apart, from runs that aren't among those timed here. For a metal complex that any cycle doses, a whole silane, H2, O2, O3 and N2O, that is only among the forms in which it lands from the gas. Free molecules and solids were relaxed in rev-vdW-DF2 too, in cells and meshes of their own, and each method has one cutoff for them and the slab. Atoms count as bonded within 1.22 times the sum of their covalent radii plus 0.1 Å, and hollows of different stacking aren't told apart.", "search": "The learned potential PET-MAD began 32 scans, and refined the lowest. Another learned potential climbed from 32 copies of the lowest tops. DFT tried 3 of the lowest paths, and a lower one may exist. Moves between sites and conformers are taken to be faster than the step. One calculator jumped between all these structures, which is the likely cause of any warning on its trajectory's energy.", "known_errors": ["Against 15 barriers of small molecules on Ru, Rh, Ir and NiAl, derived from measurements (three are those of functionals that match molecular beams, one of them RPBE), the mean absolute error was 0.41 eV (46% of the mean size) in rev-vdW-DF2, 0.50 (55%) in r²SCAN+rVV10, 0.35 (39%) in optB88-vdW and 0.16 (18%) in RPBE. On average rev-vdW-DF2 put the 7 from the gas 0.56 eV (77%) too low, the 5 splittings on the surface 0.29 eV (31%) too low and the 3 recombinations 0.28 eV (22%) too high. In rev-vdW-DF2, 29 differences between them of over 0.2 eV (0.87 on average) were 58% off, and 86% had the right sign. So rev-vdW-DF2 missed our pass mark (0.2 eV and 25%, with differences under 50% off and 85% right in sign). RPBE met it. Trends between faces are barely tested. No measured case had a halogen, a precursor or a large ligand, or was on Mo or a silicide.", "In all 26 whole reactions that were checked against tabulated enthalpies (of metal halides, carbonyls and RuO₄), all four methods put the way from the gaseous precursor to the film too far uphill, by a mean 1.6 to 1.9 eV a molecule (47% to 57% of the mean size). Their spread doesn't show this error, and how it's shared among the steps is unknown.", "A random 162 steps were searched again on PET-MAD alone, about three times as hard and from another seed. In rev-vdW-DF2 its top was over 0.1 eV lower (about 14% of a typical barrier) in 24, and that much higher in 11. Only 10 of the lower ones were converged saddles that lead to the products, and those were at most 0.5 eV lower.", "As a test of the program alone, VASP made r²SCAN+rVV10 single points on the same structures for 1099 steps of smaller fragments without spin. Its barriers differed from our DFT code's by a mean 0.004 eV (0.6% of their mean size), and by at most 0.03."], "outcome": "On the lowest proposed path DFT couldn't converge this step's saddle, so the barrier is only an estimate, which may be too high or too low. The top is no stationary point: DFT relaxed it with its reacting coordinates held where PET-MAD's path was highest, and with springs on any other bond within the adsorbate that was about to part. ", "reaction_energy_eV": {"rev-vdW-DF2": -4.69, "r²SCAN+rVV10": -4.19, "optB88-vdW": -4.62, "RPBE": -4.47, "range": "0.50 eV, 11% of their mean size (0.50 eV without RPBE)", "signs": "agree"}, "in_rev-vdW-DF2": {"apart": {"Ni(iPr-dad)2*": "N to 1 Al (×2); C to 1 Al (×2)", "Ni(iPr-dad)*": "Ni to 4 Al and 1 Ni; N to 2 Al; C to 1 Al; N to 1 Al", "iPr-dad*": "N to 2 Al (×2); C to 1 Al (×2)"}, "at_the_top": {"bonds_to_the_slab_Å": {"Ni1–Al(s)": [2.94], "N12–Al(s)": [1.98], "C13–Al(s)": [2.07], "C15–Al(s)": [2.09], "N17–Al(s)": [1.95]}, "own_bonds_Å": {"C2–C6": 1.52, "C6–H7": 1.14, "C6–C8": 1.52, "Ni1–N12": 1.91, "C6–N12": 1.5, "N12–C13": 1.51, "C13–C15": 1.55, "Ni1–N17": 2.04, "C15–N17": 1.5, "N17–C18": 1.51, "C18–C20": 1.52, "C18–C24": 1.53, "C28–C32": 1.53, "C32–C34": 1.53, "Ni1–N38": 1.89, "C32–N38": 1.48, "N38–C39": 1.34, "C39–C41": 1.41, "Ni1–N43": 2.27, "C41–N43": 1.31, "N43–C44": 1.48, "C44–C46": 1.54, "C44–C50": 1.54}, "bader_charge_e": -2.56, "bader_charges_e": {"Ni1": 0.7, "C2": 0.01, "C6": 0.31, "C8": 0.01, "N12": -1.23, "C13": -0.32, "C15": -0.31, "N17": -1.25, "C18": 0.31, "C20": 0.0, "C24": -0.01, "C28": 0.01, "C32": 0.33, "C34": 0.01, "N38": -1.06, "C39": 0.45, "C41": 0.53, "N43": -1.06, "C44": 0.35, "C46": 0.02, "C50": 0.02}, "work_function_eV": {"clean": 4.24, "with_it": 3.37}, "moment_of_the_cell_μB": 0.5, "largest_move_of_a_slab_atom_Å": 0.19, "wavenumbers_cm-1": "12 40 47 55 66 73 79 80 84 89 105 117 124 135 156 164 171 176 199 208 213 225 231 235 239 244 245 260 265 269 283 288 310 327 371 378 391 399 405 407 407 443 453 487 496 510 525 532 541 592 597 631 706 764 774 801 809 822 841 870 880 886 888 895 898 905 912 914 915 918 922 930 959 993 1012 1047 1062 1081 1083 1088 1091 1098 1116 1122 1138 1140 1146 1150 1162 1224 1227 1253 1265 1265 1274 1289 1303 1307 1315 1320 1335 1338 1339 1342 1350 1356 1359 1361 1366 1399 1409 1413 1418 1422 1423 1426 1431 1433 1434 1436 1437 1443 1444 1451 1459 1470 1518 2369 2847 2867 2872 2920 2922 2926 2928 2933 2936 2942 2946 2961 2970 2977 2985 2987 2989 2989 2992 2996 3001 3003 3006 3009 3011 3022 3024 3031 3037 3059 3062"}}, "notes": ["Ni(iPr-dad)2* is taken as it lands from the gas, with no full bond from its Ni to the slab. A form with one may be much lower, and may be the one in which it lands on another face."], "run_times": ["a search for a fragment's poses with the learned potential PET-MAD (179 atoms): 2,084 s on 16 vCPUs (AMD EPYC).", "a search for a step's saddles with the learned potential PET-MAD (179 atoms): 3,419 s on 16 vCPUs (AMD EPYC).", "rev-vdW-DF2 search for a saddle and its ends in our DFT code, with the learned potential PET-MAD choosing the steps (179 atoms): 9,362 s on 16 vCPUs (Intel Xeon).", "rev-vdW-DF2 relaxation of a slab in our DFT code (126 atoms): 69 s on 16 vCPUs (Intel Xeon).", "rev-vdW-DF2 single point on a slab in our DFT code, with a search for lower electronic states, 3 runs (126 to 179 atoms): 56 to 1,307 s each on 16 vCPUs (Intel Xeon).", "r²SCAN+rVV10 single point on a slab in our DFT code, with a search for lower electronic states (126 atoms): 351 s on 16 vCPUs (AMD EPYC).", "optB88-vdW single point on a slab in our DFT code, with a search for lower electronic states (126 atoms): 435 s on 16 vCPUs (Intel Xeon).", "RPBE single point on a slab in our DFT code, with a search for lower electronic states (126 atoms): 76 s on 16 vCPUs (AMD EPYC).", "searches for saddles and their ends with a learned potential, and not DFT (179 atoms): 29 s on one shared H100.", "r²SCAN+rVV10 single point on a slab in our DFT code, with a search for lower electronic states (179 atoms): 1,005 s on 32 vCPUs (AMD EPYC).", "optB88-vdW single point on a slab in our DFT code, with a search for lower electronic states (179 atoms): 396 s on 32 vCPUs (Intel Xeon).", "RPBE single point on a slab in our DFT code, with a search for lower electronic states (179 atoms): 251 s on 32 vCPUs (AMD EPYC).", "rev-vdW-DF2 force constants of an adsorbate by finite differences in our DFT code, 9 runs (179 atoms): 940 to 2,503 s each on 16 vCPUs (AMD EPYC, Intel Xeon)."]}